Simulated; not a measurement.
{"material": "amorphous Zr₄₃Ta₃₄Hf₂₃ oxide", "nominal_atomic_percent": {"Hf": 7.26, "O": 68.45, "Ta": 10.73, "Zr": 13.56}, "how_its_cells_were_made": "The learned potential PET-MAD-S 1.6 cooled 6 melts of about 100 atoms (starting temperature 4300 to 4500 K) at 96 to 99 K/ps, with its pressure corrected to DFT's, to 45% of their starting temperature, and then to 300 K in a few ps. VASP, in r²SCAN+rVV10 without spin, then relaxed each glass's atoms and volume at 0 K. Springs kept the hot anions from pairing. So fast a quench leaves more disorder than a real glass has, and the composition may really crystallise or unmix.", "cell": "Number 6 of 6. One cell's values scatter about the glass's.", "atoms_in_the_cell": {"Hf": 8, "O": 67, "Ta": 10, "Zr": 13}, "structure": {"method": "A learned potential's quench, last relaxed in r²SCAN+rVV10 by our DFT code.", "cubic_cell_side_angstrom": 10.926, "positions_angstrom": {"Hf": [[0.15, 7.87, 2.26], [8.82, 8.55, 4.75], [0.96, 1.77, 5.89], [3.78, 1.48, 8.2], [5.93, 2.55, 6.11], [9.07, 0.52, 6.12], [6.54, 7.08, 9.26], [8.27, 2.92, 1.13]], "O": [[8.75, 6.57, 8.89], [9.15, 10.5, 4.2], [8.63, 3.73, 8.14], [10.8, 5.92, 3.12], [9.68, 4.52, 5.28], [9.14, 8.02, 2.89], [0.46, 8.32, 0.21], [4.61, 3.3, 4.54], [0.55, 1.37, 10.17], [2.27, 0.93, 7.14], [0.1, 8.38, 8.46], [7.12, 3.14, 2.98], [4.59, 5.82, 5.68], [5.06, 8.28, 9.59], [5.84, 2.41, 8.31], [2.09, 5.7, 6.64], [5.64, 5.23, 9.01], [7.43, 1.48, 5.63], [8.89, 4.65, 2.06], [3.52, 2.29, 1.84], [0.27, 6.18, 9.93], [8.52, 1.56, 10.35], [7.02, 4.32, 5.78], [0.89, 3.67, 8.74], [4.77, 0.89, 6.34], [10.16, 1.81, 4.82], [8.28, 6.64, 5.27], [9.58, 3.84, 10.74], [3.63, 3.33, 9.84], [6.81, 6.73, 7.25], [0.34, 10.62, 5.85], [0.0, 9.91, 2.03], [9.77, 10.0, 10.27], [10.37, 1.62, 7.35], [3.82, 3.34, 7.02], [2.39, 9.28, 10.22], [3.86, 10.09, 1.67], [2.45, 5.54, 4.03], [6.86, 8.87, 4.49], [9.45, 7.0, 0.68], [1.46, 3.64, 5.39], [2.68, 6.3, 9.15], [9.53, 1.69, 1.96], [10.6, 5.9, 7.15], [8.03, 0.21, 8.0], [6.22, 10.9, 10.42], [1.69, 1.1, 3.98], [3.66, 7.39, 0.81], [6.54, 8.9, 1.67], [1.94, 8.07, 3.09], [6.81, 6.1, 3.35], [6.24, 3.2, 0.48], [7.87, 8.69, 9.76], [2.27, 8.98, 6.71], [0.01, 7.76, 5.16], [4.63, 7.72, 3.51], [3.36, 0.86, 10.13], [3.68, 10.27, 4.4], [1.69, 0.72, 1.46], [9.28, 9.32, 6.59], [1.5, 6.36, 1.26], [5.03, 8.62, 6.24], [6.84, 6.3, 0.16], [5.18, 0.85, 3.08], [4.27, 10.4, 8.27], [4.32, 5.07, 2.21], [1.1, 3.69, 1.12]], "Ta": [[3.24, 0.58, 2.83], [3.88, 9.98, 6.38], [1.12, 5.44, 8.31], [9.72, 7.88, 9.86], [3.27, 6.73, 2.67], [0.37, 8.93, 6.62], [2.18, 7.37, 10.6], [3.34, 4.49, 5.59], [7.95, 10.73, 9.74], [5.46, 3.61, 9.71]], "Zr": [[10.67, 5.09, 1.03], [6.1, 7.03, 5.35], [10.58, 0.66, 3.2], [9.94, 2.57, 9.1], [0.46, 5.57, 5.02], [7.52, 7.15, 1.74], [4.42, 9.95, 10.39], [2.15, 2.35, 0.18], [5.5, 9.65, 3.14], [5.13, 3.34, 2.53], [0.75, 10.42, 0.1], [8.51, 5.4, 7.08], [8.12, 4.67, 4.02]]}}, "density": {"method": "The volume that VASP's r²SCAN+rVV10 gave after the learned potential's quench.", "known_error": "It was 4% from the measured density (root mean square) in 45 oxide glasses and dense films.", "g_per_cm3": 7.0}, "thermal_conductivity": {"method": "Calculated by the harmonic theory of Allen and Feldman, in r²SCAN+rVV10 without spin, by our plane-wave PAW DFT code. That relaxed the cell's atoms again at its volume, to 0.003 eV/Å, and found its force constants by perturbation theory, at 500 eV and Γ. They were interpolated to 4×4×4 wavevectors, with the long-ranged forces of the Born charges. A mode's diffusivity sums its couplings to the others by the heat flux, and we gave that sum's delta function a Gaussian's standard deviation of 1.1 meV, which is four spacings of the lower half of the modes. The modes have Bose–Einstein statistics, and the structure is frozen at every temperature. Anharmonicity, the long free paths of sound waves, any electrons' heat and a film's interfaces are left out.", "known_error": "It usually reads low, and it failed its check on films. For about 55 bulk oxide glasses at room temperature, it gave a median 0.8 of the measured value, and 0.65 to 1.1 for eight in ten. About a quarter of those were measured as diffusivities, which we multiplied by our own heat capacities. For 19 oxide and nitride films the median was 0.8 too, but that range was 0.5 to 1.6, and it predicted the changes between one laboratory's films no better than assuming none. In–Zn and In–Ga–Zn oxides read 0.45 to 0.75, and no oxide of Hf or Zr could be checked. Other temperatures are nearly unchecked, and the cold values can be much lower still, as Si₃N₄'s was at 100 K.", "at_300_k_w_per_m_k": 0.809, "along_x_y_and_z_at_300_k_w_per_m_k": [0.799, 0.8, 0.828], "by_temperature_w_per_m_k": {"100 K": 0.413, "150 K": 0.562, "200 K": 0.67, "250 K": 0.75, "300 K": 0.809, "400 K": 0.884, "500 K": 0.927, "600 K": 0.954}}, "dielectric_response": {"method": "Perturbation theory in r²SCAN+rVV10 by our DFT code, on a shifted 2×2×2 mesh, with the ions' part from the harmonic modes at Γ. One soft mode can dominate that part in a cell.", "known_error": "These weren't themselves checked against measurements. In 356 oxide cells both constants were a median 2% above those of a method in VASP, whose static constant erred by about 25% against measured oxides. That one was 1.6 to 1.8 times too high for five of nine films with much La or Zr, and only 0.4 to 0.6 of the four highest measured constants, those of Nb₂O₅, SrTa₂O₆, LaLuO₃ and a bismuth borate.", "electronic_dielectric_constant": 4.35, "static_dielectric_constant": 19.1, "mean_born_charges_e": {"Hf": 5.14, "O": -2.5, "Ta": 5.68, "Zr": 5.35}}, "run_times": ["r²SCAN+rVV10 relaxation, perturbation theory with a field and Allen–Feldman sums in our DFT code (98 atoms): 653 s on 16 vCPUs (AMD EPYC)."]}